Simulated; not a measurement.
{"formula": "Ba2LaBiO6", "space_group": "I4/m", "property": "spin–orbit splittings at the band edges", "method": {"name": "r²SCAN with spin–orbit coupling", "program": "dft", "known_error": "In our tests on 11 semiconductors with no atom heavier than tellurium, r²SCAN's split-off energies were typically 5% under the measured ones (in Carrier and Wei, arXiv:cond-mat/0403409), while its gaps are usually too narrow, and its spin splittings have had only one test against measurement (Sakano et al., arXiv:1205.3005)."}, "notes": ["The bands, and so the gap, were made self-consistent with spin–orbit coupling, with no atom moved.", "The crystal has an inversion, which with time reversal keeps every level twofold, so no band's spins are split.", "Coordinates of k are in the reciprocal axes of the conventional cell.", "The remaining notes are on the crystal's structure and ground state.", "The gap in r²SCAN is typically 20 to 30% too narrow, by our tests."], "structure": {"cell": {"a": 6.188, "c": 8.9}, "sites": [["Ba", "4d", 0, 0.5, 0.25], ["La", "2a", 0, 0, 0], ["Bi", "2b", 0, 0, 0.5], ["O", "4e", 0, 0, 0.2633], ["O", "8h", 0.2104, 0.3202, 0]], "relaxed_in": "r²SCAN", "starting_structure": "a calculated one from the Open Quantum Materials Database"}, "values": {"r²SCAN_gap_without_the_coupling_eV": 2.64, "r²SCAN_gap_with_the_coupling_eV": 2.63, "valence_top_at": "zone-boundary point k = (0.5, 0, 0.5)", "conduction_bottom_at": "zone-boundary point k = (0.5, 0.5, 0)", "valence_spin_splitting_meV": 0, "valence_spin_splitting_coefficient_α_eV_Å": 0, "conduction_spin_splitting_meV": 0, "conduction_spin_splitting_coefficient_α_eV_Å": 0}, "measured": ["Measured on Ba2LaBiO6 (monoclinic double perovskite, C2/m): optical gap 1.77 eV (powder, diffuse reflectance)."], "ground_state": {"method": "r²SCAN", "program": "dft", "energy_above_hull_meV_per_atom": 0, "magnetic_order": "none"}, "notes_on_the_results": {"notes": ["Without the coupling, neither edge is a threefold level that lies clear of the other bands, so no split-off energy is given."]}, "run_times": {"this_property": ["r²SCAN+SOC single point with band energies (10 atoms, 4×4×4 k-mesh, with a search for the band edges over many further k-points): 12 s on 16 vCPUs (AMD EPYC)."]}}